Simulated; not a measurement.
{"formula": "Cs2Hg6S7", "space_group": "P4_2nm", "property": "relaxed structure and ground state", "method": {"name": "PBE+D3", "program": "dft", "in_general": "The crystal is relaxed with density functional theory in a plane-wave PAW code, using PBE+D3, with spin. That is PBE, a GGA functional, with the D3(BJ) correction for dispersion forces. DFT starts from a learned potential's guess (PET-MAD or PET-OMat) where that lies near the starting structure, and from the starting structure too where the guess goes far. A few collinear magnetic orders are tried wherever a moment survives, and the relaxation keeps the starting symmetry unless such an order lowers it. All this is at 0 K, for perfectly ordered crystals, without zero-point energy, spin–orbit coupling or a Hubbard U."}, "values": {"volume_Å3_per_atom": 27.59, "density_g_per_cm3": 6.8, "formation_energy_eV_per_atom": -0.457, "band_gap_eV": 0.69, "least_direct_gap_eV": 0.69, "magnetic_order": "none"}, "structure": {"cell": {"a": 14.067, "c": 4.184}, "sites": [["Cs", "4c", 0.1694, 0.1694, 0], ["Hg", "4c", 0.4011, 0.4011, 0.0924], ["Hg", "8d", 0.0743, 0.6525, 0.0063], ["S", "2a", 0, 0, 0.2682], ["S", "4c", 0.3171, 0.3171, 0.4986], ["S", "8d", 0.0217, 0.306, 0.5056]], "relaxed_in": "PBE+D3", "starting_structure": "a measured one from the Crystallography Open Database", "before_relaxation": {"space_group": "P4_2nm", "cell": {"a": 14.063, "c": 4.189}, "sites": [["Cs", "4c", 0.1689, 0.1689, 0], ["Hg", "4c", 0.4008, 0.4008, 0.1013], ["Hg", "8d", 0.0741, 0.6525, 0.0085], ["S", "2a", 0, 0, 0.2851], ["S", "4c", 0.3172, 0.3172, 0.5038], ["S", "8d", 0.0207, 0.308, 0.5071]]}}, "measured": ["Measured at 215 K: a = 14.063 Å and c = 4.189 Å (Bugaris and Ibers, Acta Crystallographica E, 2008; COD 2219453). The relaxed volume is 0.1% smaller. In the measured cell, the relaxed fractional coordinates put every atom within 0.06 Å of its measured place."], "notes_on_the_results": {"notes": ["Relaxed Cs₂Hg₆S₇: space group P4_2nm, 30 atoms in the primitive cell, 27.59 Å³ per atom, 6.80 g/cm³", "Neighbours: Cs has 7 S at 3.51 to 3.61 Å. Hg1 has 3 S (1 at 2.38, 1 at 2.39 and 1 at 2.99 Å, the nearest two 169° apart) [HgS₃, flat, with angles of 89, 102 and 169°; 3 more S at 3.39 to 3.44 Å]. Hg2 has 4 S at 2.49 to 2.77 Å [HgS₄, with angles of 95 to 122°]. S1 has 2 Hg at 2.39 Å (111° apart) and 2 Cs at 3.55 Å. S2 has 4 Hg (1 at 2.38, 2 at 2.77 and 1 at 2.99 Å) and 2 Cs at 3.60 and 3.61 Å. S3 has 3 Hg (1 at 2.49, 1 at 2.55 and 1 at 2.56 Å) and 2 Cs at 3.51 and 3.53 Å. The shortest Hg–Hg distance is 3.92 Å.", "Formation energy: −0.457 eV per atom, from bcc Cs (space group Im-3m), bcc Hg (space group Im-3m; PBE+D3 puts this form 10 meV per atom lower than α-Hg) and orthorhombic S₈ (space group Fddd).", "Magnetism: no moments survive from a start with parallel spins.", "Band gap (PBE+D3): 0.69 eV, direct, at Γ."]}, "run_times": {"this_calculation": ["PBE+D3 single point, 3 runs (30 atoms): from 32 s (48 k-points) to 46 s (81 k-points) on 4 vCPUs (AMD EPYC), summing to 2.0 min.", "PBE+D3 relaxation (30 atoms, 20 k-points, 6 steps): 19 s on 16 vCPUs (AMD EPYC).", "PBE+D3 single point with band energies (30 atoms, 32 k-points, bands at 45 k-points): 50 s on 16 vCPUs (Intel Xeon).", "PBE+D3 single point with band energies, 3 runs (30 atoms, 32 k-points): from 25 s (bands at 3 k-points) to 36 s (bands at 10 k-points) on 4 vCPUs (AMD EPYC), summing to 93 s.", "s-dftd3, D3 dispersion energies at several volumes (30 atoms): 2 s on 4 vCPUs (AMD EPYC).", "Together these used 33 vCPU-minutes."]}}